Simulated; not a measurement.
{"formula": "Ti4AuGeC2", "space_group": "P-6m2", "property": "Mössbauer parameters", "of": {"nucleus": "197Au"}, "method": {"name": "r²SCAN", "program": "dft", "known_error": "Those of linear gold(I) were 11 to 38% too small, and those of square-planar gold(III) up to 1.9 mm/s off, most of all where the measured one is near zero."}, "notes": ["Spin–orbit coupling is left out, which can move the gradients at and beside Au. In our tests it moved some heavy elements' by next to nothing, and Bi's in Bi₂Se₃ by over half.", "The line was fitted to shifts from −1.47 to +2.45 mm/s, so one outside that range may be further off."], "values": {"sites": {"Au": {"isomer_shift_mm_per_s": null, "quadrupole_splitting_mm_per_s": -3.76, "Vzz_1e21_V_per_m2": -35.5, "asymmetry": 0, "Vzz_axis": "along c"}}}, "structure": {"cell": {"a": 3.074, "c": 13.271}, "sites": [["Ti", "2g", 0, 0, 0.343], ["Ti", "2h", "1/3", "2/3", 0.1686], ["Au", "1a", 0, 0, 0], ["Ge", "1d", "1/3", "2/3", 0.5], ["C", "2i", "2/3", "1/3", 0.2554]], "relaxed_in": "r²SCAN", "starting_structure": "a calculated one from the Open Quantum Materials Database"}, "ground_state": {"method": "r²SCAN", "program": "dft", "energy_above_hull_meV_per_atom": 34, "magnetic_order": "none"}, "notes_on_the_results": {"notes": ["The parameters are for atoms at rest. Velocities are for the γ ray of 77.3 keV. The splitting has the sign of eQVzz, for the ground level's tabulated quadrupole moment Q of +547 mb (Stone, IAEA, INDC(NDS)-0833, 2021).", "At Au the isomer shift comes out as +4.22 mm/s.", "By Löwdin's projections in the DFT code, Au's d orbitals hold 9.61 electrons, and dxy + dx²−y² − (dxz + dyz)/2 − dz² is +0.07, with z along the axis of Vzz. These counts move charge from anions to cations, so they compare only between sites with like neighbours, and to about 0.03 electron. A positive imbalance makes Vzz more positive, but uneven p orbitals, which aren't counted, often outweigh it.", "The isomer shift is against a source in Pt, from the density at the nucleus by a straight line that is fitted to the measured shifts of 12 sites. It misses those by nearly a fifth of their range, so the shift isn't given as a value."]}, "run_times": {"this_property": ["r²SCAN single point with electric field gradients (8 atoms, 5,103 k-points): 38 s on 4 vCPUs (Intel Xeon).", "r²SCAN single point with electric field gradients on a coarser k-mesh as a check (8 atoms, 2,205 k-points): 66 s on 4 vCPUs (Intel Xeon).", "r²SCAN single point (8 atoms, 1,024 k-points): 17 s on 4 vCPUs (AMD EPYC).", "Together these used 8.1 vCPU-minutes."]}}